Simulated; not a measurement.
{"formula": "V2CAs", "space_group": "P6_3/mmc", "property": "sound speeds, the Debye temperature, and rough estimates of the thermal conductivity", "method": {"name": "Christoffel's equation for sound, starting from the crystal as relaxed in r²SCAN+rVV10", "program": "dft", "run_in": "r²SCAN+rVV10", "by_quantity": ["Debye temperature, longitudinal speed of sound, transverse speed of sound: r²SCAN+rVV10, from the elastic constants"], "in_general": "The elastic constants, from strained cells in the ground state's own method, give the speeds and the Debye temperature. Cahill's model gives the conductivity of a glass, and Slack's formula a rough one for the crystal, with no scattering calculated and the anharmonicity guessed from Poisson's ratio. In our test on 51 measured crystals, with r²SCAN's elastic constants, Slack's was typically off by a factor of 2.6, either way. The ground state's own program gives the stresses. Our own scripts fit the elastic constants to them, and apply the published formulas."}, "values": {"longitudinal_sound_speed_of_a_polycrystal_in_km/s": 7.7, "shear_sound_speed_of_a_polycrystal_in_km/s": 4.45, "Debye_mean_of_the_sound_speeds_in_km/s": 4.91, "highest_sound_speed_in_any_direction_in_km/s": 8.11, "lowest_sound_speed_in_any_direction_in_km/s": 3.86, "acoustic_impedance_of_a_polycrystal_in_MRayl": 51.6, "Debye_temperature_from_the_elastic_constants_in_K": 644, "least_lattice_thermal_conductivity_at_300_K_by_Cahill's_model_in_W/(m_K)": 1.38, "lattice_thermal_conductivity_at_300_K_by_Slack's_formula_in_W/(m_K)": null}, "structure": {"cell": {"a": 3.103, "c": 11.221}, "sites": [["V", "4f", "1/3", "2/3", 0.5917], ["C", "2a", 0, 0, 0], ["As", "2c", "1/3", "2/3", 0.25]], "relaxed_in": "r²SCAN+rVV10", "starting_structure": "a calculated one from the Materials Project"}, "notes_on_the_results": {"notes": ["Sound, from the elastic constants by the DFT code's r²SCAN+rVV10: in a polycrystal 7.70 km/s lengthwise and 4.45 in shear, from a bulk modulus of 220 GPa, a shear modulus of 133 GPa and a density of 6.70 g/cm³. Its acoustic impedance is 51.6 MRayl.", "The three waves' speeds in km/s are 7.33, 5.17 and 4.16 along a; 7.38, 5.17 and 5.17 along c. Over all directions they range from 3.86 to 8.11.", "Debye temperature: 644 K, from a mean speed of 4.91 km/s, which is over the single crystal's directions and weights the slowest waves most.", "Cahill's model gives 1.38 W/(m K) at 300 K for the conductivity that its lattice would have as a glass, which is roughly the least that it could have.", "In r²SCAN+rVV10 it is a metal, whose electrons carry and scatter heat, so Slack's estimate is left out."]}, "run_times": {"this_calculation": ["r²SCAN+rVV10 relaxation in a fixed cell for the elastic constants, 4 runs (8 atoms, 2,904 k-points): from 15 s (3 steps) to 1.7 min (4 steps) on 16 vCPUs (AMD EPYC), summing to 3.8 min."]}}